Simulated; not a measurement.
{"formula": "MnRh2Zn", "space_group": "P4/mmm", "property": "plasma frequency and Fermi velocity", "method": {"name": "r²SCAN", "program": "The DFT code and BoltzTraP2 26.3.1", "known_error": "In our tests on 28 metals, its plasma frequencies missed the measured ones by 13% in the median and were mostly too high, most of all in the magnets Fe and FeSn, at 1.7 and 2.6 times the measured."}, "notes": ["BoltzTraP2 interpolated the bands from 2912 irreducible k-points. The sums over the Fermi surface are at 300 K, without spin–orbit coupling, averaged over magnetic domains. The plasma frequency is Drude's, unscreened. All electrons are taken to have one mean free path λ, which isn't calculated. Correlations that make electrons heavier are left out.", "These are the figures of the magnetic order that is given, and can change much with that order.", "The remaining notes are on the crystal's structure and ground state.", "r²SCAN can give a metal moments that are too large, or that the real one lacks, and can choose the wrong order."], "values": {"plasma_frequency_eV": 3.36, "rms_fermi_velocity_1e5_m_per_s": 3.24, "resistivity_times_mean_free_path_1e-16_ohm_m2": 15.7, "lowest_plasma_frequency_eV": 3.34, "highest_plasma_frequency_eV": 3.41, "resistivity_times_mean_free_path_along_best_axis_1e-16_ohm_m2": 15.6, "resistivity_times_mean_free_path_along_worst_axis_1e-16_ohm_m2": 15.7}, "structure": {"cell": {"a": 4.229, "c": 3.03}, "sites": [["Mn", "1a", 0, 0, 0], ["Rh", "2e", 0, 0.5, 0.5], ["Zn", "1c", 0.5, 0.5, 0]], "relaxed_in": "r²SCAN", "starting_structure": "a calculated one from the Open Quantum Materials Database"}, "ground_state": {"method": "r²SCAN", "program": "dft", "energy_above_hull_meV_per_atom": 15, "magnetic_order": "antiferromagnetic"}, "notes_on_the_results": {"notes": ["The plasma frequency is 3.34 eV in the ab plane and 3.41 along c, with a root mean square of 3.36. On their own k-mesh, these sums have 0.56 states per eV and atom at the Fermi level.", "The resistivity times λ is 15.6 × 10⁻¹⁶ Ω m² in the ab plane and 15.7 along c, with a harmonic mean of 15.7.", "The remaining notes are on the crystal's structure and ground state.", "The crystal lies 15 meV per atom above another structure of this formula, one from the Materials Project in space group Fm-3m."]}, "run_times": {"this_property": ["r²SCAN single point with band energies, 19 runs (16 atoms, 1,024 k-points, spin-polarised): from 48 s (bands at 377 k-points) to 1.8 min (bands at 320 k-points) on 16 vCPUs (AMD EPYC), summing to 25 min.", "BoltzTraP2, band interpolation and Boltzmann transport, 5 runs (16 atoms): from 5 s (18 bands, 72 irreducible k-points) to 67 s (20 bands, 2,912 irreducible k-points) on 4 vCPUs (AMD EPYC), summing to 1.7 min.", "Together these used 6.7 vCPU-hours."]}}